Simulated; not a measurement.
{"formula": "MgAs4", "space_group": "P4_12_12", "property": "point defect", "of": {"defect": "C on As's site", "site": ["As", "8b", 0.0692, 0.676, 0.7975]}, "method": {"name": "r²SCAN supercell at one k-point, searched from several starting structures in PBEsol, corrected for its size, and set against HSE06's band edges", "program": "VASP 6.6.1, with our DFT code for the band edges and the permittivity, and pydefect 0.10.1 for the correction", "known_error": "Twenty-four acceptors' levels were 0.26 eV from measured ones on average, and mostly too deep; formation energies were 0.5 eV off for Schottky and Frenkel pairs, nearly all in halides, and a like calculation of neutral oxygen vacancies was 0.8 eV off."}, "notes": ["The remaining notes are on the crystal's structure and ground state.", "The gap in r²SCAN is typically 20 to 30% too narrow, by our tests."], "caution": "Some of these results are doubtful; see the notes after them.", "values": {"host_band_gap_eV": 1.47, "stable_charges": [1, 0, -1], "transition_levels": [{"charges": "+1/0", "above_valence_band_eV": 0.36, "below_conduction_band_eV": 1.11}, {"charges": "0/-1", "above_valence_band_eV": 0.46, "below_conduction_band_eV": 1.01}], "formation_energy_with_fermi_level_at_valence_band_top_eV": {"+1": 2.65, "0": 3.01, "-1": 3.47}, "formation_energy_with_fermi_level_in_mid_gap_eV": 2.73, "growth_for_these_energies": {"favours_the_defect": "most", "chemical_potentials_from_elements_at_0_K_eV": {"C": 0.0, "As": -0.06}, "in_equilibrium_with": ["elemental C", "solid Mg₃As₂ from the Materials Project"]}, "unpaired_electrons": {"+1": 0, "0": 1, "-1": 0}, "capture_of_a_carrier": {"charge_before": 0, "captures": "electron", "zero_phonon_line_eV": 1.01, "relaxation_energy_eV": 0.67, "mean_phonon_energy_meV": 12, "huang_rhys_factor": 54.9, "classical_barrier_to_nonradiative_capture_eV": 0.04, "emission_peak_if_radiative_eV": null, "emission_width_at_300_K_eV": null}}, "structure": {"cell": {"a": 5.435, "c": 15.895}, "sites": [["Mg", "4a", 0.1974, 0.1974, 0], ["As", "8b", 0.0205, 0.9007, 0.1251], ["As", "8b", 0.0692, 0.676, 0.7975]], "relaxed_in": "r²SCAN", "starting_structure": "a measured one from the Crystallography Open Database"}, "ground_state": {"method": "r²SCAN", "program": "our DFT code", "energy_above_hull_meV_per_atom": 0, "magnetic_order": "none"}, "notes_on_the_results": {"notes": ["Charges from +1 to −1 were calculated, in a supercell of 80 atoms whose images lie 10.9 Å apart. There, at one mean-value k-point, away from Γ, VASP relaxed ten defect structures with PBEsol, and then, with r²SCAN, the best at each charge that the defect held. A relaxation stops, often at its first step in the second functional, once it is predicted to gain under 4 meV more in the first or 8 meV in the second, and that gain is counted. One that runs out of steps may have up to 50 meV left. The size correction (after Kumagai and Oba) uses a static permittivity of 12.5 to 15.4 by axis. Of two sites it is on the one that is lowest at a charge of −1, by 0.05 eV in PBEsol. Its other charges were started only there, and on another site its levels may differ.", "Aligned by the mean electrostatic potential, HSE06's valence-band top lies 0.19 eV below r²SCAN's, and its conduction-band bottom 0.14 eV above r²SCAN's, whose gap is 1.14 eV with the supercell's settings. Unless it is said below, a deep level stays put while those edges move, so its depth changes by that edge's shift.", "At a charge of −1, it has 3 As at 2.00 to 2.03 Å and 1 Mg at 2.30 Å, where As had 3 As at 2.42 to 2.47 Å, and lies 0.3 Å off the site, and one Mg atom has moved 0.9 Å towards the defect's site. At a charge of 0, with one unpaired electron and 56% of the atoms' spin on one C, it has 3 As at 1.92 to 1.95 Å, where As had 3 As at 2.42 to 2.47 Å, and lies 0.8 Å off the site. At a charge of +1, it has 3 As at 1.87 to 1.97 Å, where As had 3 As at 2.42 to 2.47 Å, and lies 0.8 Å off the site.", "At a charge of 0 the defect can capture an electron from the conduction-band bottom, which frees 1.01 eV. The atoms then move, by 6.8 amu^½ Å in mass-weighted distance, and give 0.67 eV to phonons, so the emission peaks at 0.35 eV. Of that relaxation, 0.03 eV is the correction for the cell's size, mostly for the ions' polarisation beyond it. The motion and its forces are only those within the cell. By the forces that set off that motion, the phonons' mean energy is 12 meV, and so the Huang–Rhys factor is 55. That makes the band 0.21 eV wide at half its height in the cold, and 0.44 eV at 300 K. The two states' parabolas cross 0.04 eV up, which is the classical barrier to capture without light. Any error in HSE06's gap passes into these energies. Stiff modes rule the phonons' mean energy, so the Huang–Rhys factor is a lower bound. By these energies so much of what the capture frees goes to phonons that it would hardly give light, so its peak and width are only for information. In our tests in GaN, this method's emission peaks were 0.15 to 0.9 eV too low.", "The charge 0 is stable by only 0.05 eV, which is within this method's error, so it may not be stable at all. Only the nearest neighbours are listed, so longer bonds may be left out."]}, "run_times": {"this_property": ["Our DFT code, r²SCAN single point (20 atoms, 18 k-points): 17 s on 4 vCPUs (Intel Xeon).", "Our DFT code, HSE06 single point with band energies (20 atoms, 36 k-points, bands at 3 k-points): 4.5 min on 16 vCPUs (Intel Xeon).", "Our DFT code, r²SCAN single point with band energies (20 atoms, 36 k-points, bands at 4 k-points): 36 s on 4 vCPUs (Intel Xeon).", "Our DFT code, r²SCAN DFPT Γ-point phonons, permittivity and Born charges with their ground state (20 atoms, 50 k-points, further k-points of its own for the field's response): 3.2 min on 16 vCPUs (AMD EPYC).", "pydefect, finite-size charge corrections, 11 runs: 2 s each on 4 vCPUs (AMD EPYC), summing to 22 s.", "Its runs, timed or not, include those on the perfect crystal, and any on an element, but not those behind its hull of competing phases."]}}